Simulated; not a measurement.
{"material": "MoNi₄ on O-terminated diamond(111)", "family": "contacts to diamond", "design": {"semiconductor": "diamond", "face": "(111)", "contact": "MoNi4", "termination": "O"}, "name": "MoNi₄ on O-terminated diamond(111)", "semiconductor": "diamond", "semiconductor_face": "(111)", "contact": "MoNi4", "contact_structure": "relaxed from COD 1523776", "contact_space_group": "I4/m", "spin": "none, so any magnetic order is left out", "terminating_element": "O", "segregated_element": null, "method": "Periodic cells of alternating semiconductor and contact, each with two interfaces and its own orientation of the contact, which takes the strain. The learned potential PET-MAD chose each cell's endings and arrangement. Our DFT code then relaxed all but the semiconductor's middle in r²SCAN (PAW, 480 eV). A barrier joins r²SCAN's Fermi level to the bulk's HSE06 band edges through the electrostatic potential in that middle, with spin–orbit coupling in the valence edge. It and the interface energy are means of the cell's two interfaces. The interface energy is against the bulk semiconductor and the strained contact, whose strain energy is the learned potential's, at the chemical potentials given, which are in the middle of any range that is left free, and against the pure element for any added atoms. That with no reservoir has each cell at the potentials that favour it least, of those that the two crystals allow. A relaxation has settled once its forces are under 0.12 eV/Å and the next step promises under 0.03 eV, or once they are under 0.35 eV/Å and two steps have gained under 0.03 eV.", "check_against_measurements": {"summary": "This method failed its comparison with measurements on such contacts. Against published hole barriers of 38 contacts on bare or terminated diamond, it was 0.62 eV off (root mean square), and 0.31 eV too high on average. The difference between two contacts or terminations was 0.66 eV off, which ties with the 0.67 eV of predicting none. Compounds and interface energies are unchecked. That comparison came before terminated faces were made to keep their order, and a rerun of most of those cases was no better. The calculated gap is 5.30 eV, against a measured 5.47 (as quoted by Baumann and Nemanich, Journal of Applied Physics 83, 2072, 1998). So these values are this method's, and aren't known to be a real contact's.", "properties": {}}, "notes": ["the interface energy includes the added atoms' binding, against their own gas or crystal, so it can be negative", "every interface is clean and at 0 K; the search lets the outer 3 to 4 Å of each crystal mix, which for a reactive metal can take up most or all of the contact, as that may be only 11 Å thick", "the search is short and can miss the lowest arrangement, and the barriers have no image lowering or band bending", "the k-mesh is shifted to leave out the zone's centre, so states at a band's very edge aren't sampled; a negative barrier means that the Fermi level lies in the band, and its size is rough", "VASP supplied the band edges' small steps from the k-mesh to the true extrema, and the spin–orbit shift", "each face has one terminating atom for each of its outer atoms, and the search favoured arrangements that keep that layer on it under the contact"], "electron_barrier_eV": 3.51, "hole_barrier_eV": 1.79, "hse06_band_gap_eV": 5.3, "interface_energy_J_per_m2": -2.74, "interface_energy_with_no_reservoir_J_per_m2": -2.7, "values_are": "means over the cells", "cells_without_a_result": 0, "barrier_standard_error_eV": 0.3, "barrier_standard_error_is": "from the 0.52 eV by which such a contact's cells usually scatter", "chemical_potentials_against_the_elements_eV": {"C": 0.0, "Mo": -0.09, "Ni": -0.02}, "cells": [{"contact_face": "(110)", "contact_strains_percent": [4.2, -0.5], "area_angstrom2": 43.9, "formula": "C144Mo12Ni38O16", "electron_barrier_eV": 3.56, "hole_barrier_eV": 1.74, "interface_energy_J_per_m2": -2.61, "rough_electron_barriers_at_the_semiconductors_upper_and_lower_faces_from_the_field_in_its_middle_eV": [3.71, 3.41], "k_mesh": [6, 4, 1], "largest_force_eV_per_angstrom": 0.251, "relaxation_settled": true, "thickest_mixed_layer_angstrom": 0.0, "contact_atoms": 50, "contact_atoms_over_3.6_angstrom_from_the_semiconductors": 41, "structure_from_the_learned_potential": {"lattice_angstrom": [[0.0, 4.361, 0.0], [-10.071, 0.0, 0.0], [-3.973, -1.04, 34.431]], "species": ["Ni", "Ni", "Ni", "Ni", "Ni", "Ni", "Ni", "Ni", "Ni", "Mo", "Mo", "Mo", "Ni", "Ni", "O", "O", "O", "O", "O", "O", "O", "O", "C", "C", "C", "C", "C", "C", "C", "C", "C", "C", "C", "C", "C", "C", "C", "C", "C", "C", "C", "C", "C", "C", "C", "C", "C", "C", "C", "C", "C", "C", "C", "C", "C", "C", "C", "C", "C", "C", "C", "C", "C", "C", "C", "C", "C", "C", "C", "C", "C", "C", "C", "C", "C", "C", "C", "C", "C", "C", "C", "C", "C", "C", "C", "C", "C", "C", "C", "C", "C", "C", "C", "C", "C", "C", "C", "C", "C", "C", "C", "C", "C", "C", "C", "C", "C", "C", "C", "C", "C", "C", "C", "C", "C", "C", "C", "C", "C", "C", "C", "C", "C", "C", "C", "C", "C", "C", "C", "C", "C", "C", "C", "C", "C", "C", "C", "C", "C", "C", "C", "C", "C", "C", "C", "C", "C", "C", "C", "C", "C", "C", "C", "C", "C", "C", "C", "C", "C", "C", "C", "C", "C", "C", "C", "C", "O", "O", "O", "O", "O", "O", "O", "O", "Mo", "Mo", "Mo", "Ni", "Ni", "Ni", "Ni", "Ni", "Ni", "Ni", "Ni", "Ni", "Ni", "Ni", "Ni", "Mo", "Mo", "Mo", "Ni", "Ni", "Ni", "Ni", "Ni", "Ni", "Ni", "Ni", "Ni", "Ni", "Ni", "Ni", "Mo", "Mo", "Mo", "Ni", "Ni", "Ni"], "cartesian_positions_angstrom": [[-0.394, 1.891, -13.817], [-3.721, 0.35, -13.789], [-7.182, 3.293, -13.751], [-1.445, 4.104, -13.146], [-4.673, 2.422, -13.033], [-8.156, 1.191, -13.024], [-5.702, 0.228, -12.492], [-9.24, 3.411, -12.406], [-2.374, 1.847, -12.368], [-3.625, 3.905, -11.304], [-6.382, 2.232, -11.303], [-10.052, 1.376, -11.296], [-7.553, 0.033, -11.002], [-1.22, 3.508, -10.948], [-5.024, 2.947, -9.96], [-3.766, 0.772, -9.879], [-6.249, 0.767, -9.872], [-2.572, 2.872, -9.869], [-1.278, 0.74, -9.872], [-7.583, 2.881, -9.861], [-8.847, 0.707, -9.857], [-9.981, 2.855, -9.85], [-5.038, 2.92, -8.52], [-3.777, 0.722, -8.491], [-6.298, 0.748, -8.477], [-2.528, 2.909, -8.472], [-1.253, 0.73, -8.474], [-7.552, 2.913, -8.469], [-10.059, 2.89, -8.461], [-8.82, 0.725, -8.46], [-6.294, 3.646, -7.978], [-3.783, 3.635, -7.977], [-5.035, 1.464, -7.981], [-1.257, 3.632, -7.966], [-2.522, 1.452, -7.963], [-7.555, 1.46, -7.954], [-8.809, 3.632, -7.945], [-0.001, 1.45, -7.942], [-6.291, 3.641, -6.426], [-3.78, 3.635, -6.428], [-5.039, 1.459, -6.431], [-2.52, 1.452, -6.423], [-1.259, 3.63, -6.42], [-7.553, 1.456, -6.414], [0.001, 1.453, -6.409], [-8.813, 3.637, -6.41], [-2.519, -0.002, -5.91], [-6.293, 2.188, -5.91], [-5.034, 4.362, -5.915], [-3.781, 2.182, -5.916], [-7.552, 0.002, -5.905], [-0.003, 4.363, -5.898], [-1.262, 2.177, -5.902], [-8.81, 2.183, -5.9], [-2.519, 0.0, -4.366], [-6.293, 2.18, -4.368], [-7.55, -0.0, -4.366], [-3.778, 2.181, -4.373], [-5.035, 0.002, -4.37], [-0.002, 4.362, -4.361], [-8.811, 2.182, -4.364], [-1.261, 2.183, -4.366], [-3.777, 0.729, -3.856], [-5.036, 2.908, -3.856], [-1.261, 0.73, -3.854], [-2.52, 2.906, -3.855], [-8.81, 0.728, -3.854], [-0.0, 2.908, -3.853], [-6.293, 0.726, -3.855], [-7.55, 2.908, -3.855], [-3.777, 0.727, -2.313], [-5.036, 2.907, -2.313], [-1.259, 0.727, -2.313], [-2.518, 2.907, -2.313], [-8.812, 0.727, -2.313], [0.0, 2.907, -2.313], [-6.294, 0.727, -2.313], [-7.553, 2.907, -2.313], [-2.518, 1.454, -1.799], [-3.777, 3.634, -1.799], [0.0, 1.454, -1.799], [-1.259, 3.634, -1.799], [-7.553, 1.454, -1.799], [-8.812, 3.634, -1.799], [-5.036, 1.454, -1.799], [-6.294, 3.634, -1.799], [-2.518, 1.454, -0.257], [-3.777, 3.634, -0.257], [0.0, 1.454, -0.257], [-1.259, 3.634, -0.257], [-7.553, 1.454, -0.257], [-8.812, 3.634, -0.257], [-5.036, 1.454, -0.257], [-6.294, 3.634, -0.257], [-1.259, 2.18, 0.257], [-2.518, 4.361, 0.257], [-8.812, 2.18, 0.257], [0.0, 4.361, 0.257], [-6.294, 2.18, 0.257], [-7.553, 4.361, 0.257], [-3.777, 2.18, 0.257], [-5.036, 4.361, 0.257], [-1.259, 2.18, 1.799], [-2.518, 4.361, 1.799], [-8.812, 2.18, 1.799], [0.0, 4.361, 1.799], [-6.294, 2.18, 1.799], [-7.553, 4.361, 1.799], [-3.777, 2.18, 1.799], [-5.036, 4.361, 1.799], [0.0, 2.907, 2.313], [-1.259, 0.727, 2.313], [-7.553, 2.907, 2.313], [-8.812, 0.727, 2.313], [-5.036, 2.907, 2.313], [-6.294, 0.727, 2.313], [-2.518, 2.907, 2.313], [-3.777, 0.727, 2.313], [0.003, 2.903, 3.853], [-1.256, 0.725, 3.855], [-7.551, 2.906, 3.852], [-8.812, 0.72, 3.854], [-5.032, 2.906, 3.853], [-6.296, 0.725, 3.851], [-2.518, 2.906, 3.855], [-3.778, 0.729, 3.855], [-5.039, 1.454, 4.366], [-6.294, 3.634, 4.364], [-8.809, 3.63, 4.368], [0.004, 1.452, 4.37], [-7.555, 1.451, 4.363], [-1.257, 3.63, 4.367], [-2.514, 1.45, 4.368], [-3.775, 3.635, 4.367], [-6.289, 3.633, 5.902], [-8.809, 3.637, 5.905], [-5.037, 1.457, 5.904], [-10.066, 1.447, 5.91], [-7.557, 1.452, 5.903], [-1.262, 3.629, 5.91], [-3.772, 3.626, 5.906], [-2.51, 1.448, 5.913], [-10.07, -0.005, 6.423], [-6.301, 2.18, 6.414], [-5.031, 0.002, 6.411], [-7.549, -0.002, 6.42], [-8.809, 2.186, 6.421], [-3.77, 2.172, 6.42], [-1.255, 2.176, 6.43], [-2.519, 4.35, 6.432], [0.003, -0.001, 7.958], [-6.297, 2.183, 7.949], [-5.035, -0.002, 7.946], [-3.773, 2.171, 7.961], [-8.806, 2.184, 7.966], [-7.548, 0.009, 7.964], [-1.258, 2.168, 7.978], [-2.515, 4.341, 7.984], [-5.034, 2.901, 8.447], [-10.065, 2.908, 8.471], [-3.778, 0.715, 8.468], [-1.252, 0.708, 8.48], [-6.29, 0.735, 8.47], [-8.809, 0.74, 8.488], [-7.546, 2.921, 8.485], [-2.523, 2.88, 8.531], [-5.012, 2.866, 9.83], [-0.032, 2.946, 9.859], [-3.811, 0.686, 9.856], [-1.226, 0.662, 9.874], [-6.285, 0.772, 9.866], [-8.802, 0.756, 9.886], [-7.533, 2.946, 9.902], [-2.511, 2.849, 9.961], [-8.979, 2.204, 11.155], [-2.495, 1.218, 11.148], [-5.942, 3.784, 11.162], [-3.458, 3.237, 11.986], [-0.102, 0.239, 12.016], [-6.788, 1.663, 12.181], [-4.498, 0.992, 12.699], [-7.861, 3.848, 12.727], [-1.03, 2.431, 12.733], [-2.079, 0.23, 13.463], [-5.434, 3.143, 13.522], [-8.823, 1.639, 13.551], [-3.078, 2.393, 14.255], [-9.805, 3.834, 14.324], [-6.446, 0.902, 14.365], [-0.746, 1.638, 15.097], [-7.457, 3.079, 15.115], [-4.071, 0.201, 15.067], [-8.458, 0.883, 15.914], [-5.086, 2.357, 15.884], [-1.737, 3.81, 15.874], [-9.461, 3.072, 16.7], [-6.099, 0.175, 16.674], [-2.741, 1.644, 16.66], [-0.386, 0.878, 17.442], [-7.109, 2.322, 17.45], [-3.728, 3.799, 17.413], [-1.387, 3.063, 18.248], [-8.111, 0.142, 18.262], [-4.73, 1.609, 18.219], [-2.387, 0.878, 19.026], [-9.12, 2.314, 19.06], [-5.738, 3.773, 18.986], [-0.062, 0.132, 19.797], [-6.726, 1.554, 19.787], [-3.398, 3.061, 19.761]]}, "structure_relaxed_in_r2scan": {"lattice_angstrom": [[0.0, 4.361, 0.0], [-10.071, 0.0, 0.0], [-3.97, -1.047, 34.403]], "species": ["Ni", "Ni", "Ni", "Ni", "Ni", "Ni", "Ni", "Ni", "Ni", "Mo", "Mo", "Mo", "Ni", "Ni", "O", "O", "O", "O", "O", "O", "O", "O", "C", "C", "C", "C", "C", "C", "C", "C", "C", "C", "C", "C", "C", "C", "C", "C", "C", "C", "C", "C", "C", "C", "C", "C", "C", "C", "C", "C", "C", "C", "C", "C", "C", "C", "C", "C", "C", "C", "C", "C", "C", "C", "C", "C", "C", "C", "C", "C", "C", "C", "C", "C", "C", "C", "C", "C", "C", "C", "C", "C", "C", "C", "C", "C", "C", "C", "C", "C", "C", "C", "C", "C", "C", "C", "C", "C", "C", "C", "C", "C", "C", "C", "C", "C", "C", "C", "C", "C", "C", "C", "C", "C", "C", "C", "C", "C", "C", "C", "C", "C", "C", "C", "C", "C", "C", "C", "C", "C", "C", "C", "C", "C", "C", "C", "C", "C", "C", "C", "C", "C", "C", "C", "C", "C", "C", "C", "C", "C", "C", "C", "C", "C", "C", "C", "C", "C", "C", "C", "C", "C", "C", "C", "C", "C", "O", "O", "O", "O", "O", "O", "O", "O", "Mo", "Mo", "Mo", "Ni", "Ni", "Ni", "Ni", "Ni", "Ni", "Ni", "Ni", "Ni", "Ni", "Ni", "Ni", "Mo", "Mo", "Mo", "Ni", "Ni", "Ni", "Ni", "Ni", "Ni", "Ni", "Ni", "Ni", "Ni", "Ni", "Ni", "Mo", "Mo", "Mo", "Ni", "Ni", "Ni"], "cartesian_positions_angstrom": [[-0.411, 1.878, -13.824], [-3.719, 0.327, -13.793], [-7.192, 3.29, -13.765], [-1.435, 4.075, -13.159], [-4.674, 2.414, -12.992], [-8.181, 1.189, -13.009], [-5.718, 0.239, -12.488], [-9.244, 3.41, -12.416], [-2.396, 1.819, -12.323], [-3.624, 3.904, -11.329], [-6.384, 2.204, -11.316], [-10.054, 1.408, -11.305], [-7.57, 0.006, -10.988], [-1.221, 3.534, -10.918], [-5.024, 2.95, -9.96], [-3.762, 0.766, -9.876], [-6.249, 0.76, -9.871], [-2.574, 2.87, -9.875], [-1.278, 0.75, -9.865], [-7.573, 2.861, -9.853], [-8.868, 0.7, -9.854], [-9.975, 2.853, -9.848], [-5.035, 2.918, -8.534], [-3.775, 0.722, -8.505], [-6.3, 0.747, -8.486], [-2.53, 2.909, -8.485], [-1.25, 0.728, -8.474], [-7.548, 2.91, -8.47], [-10.061, 2.884, -8.464], [-8.823, 0.719, -8.468], [-6.29, 3.641, -7.982], [-3.783, 3.635, -7.98], [-5.034, 1.464, -7.99], [-1.259, 3.627, -7.971], [-2.519, 1.453, -7.966], [-7.557, 1.459, -7.958], [-8.809, 3.629, -7.947], [0.001, 1.445, -7.941], [-6.291, 3.639, -6.43], [-3.784, 3.633, -6.43], [-5.036, 1.46, -6.438], [-2.52, 1.45, -6.426], [-1.259, 3.63, -6.424], [-7.553, 1.456, -6.42], [0.001, 1.448, -6.411], [-8.807, 3.634, -6.412], [-2.521, -0.004, -5.912], [-6.291, 2.184, -5.914], [-5.036, 4.365, -5.915], [-3.779, 2.18, -5.915], [-7.55, 0.004, -5.905], [0.0, 4.357, -5.902], [-1.262, 2.176, -5.908], [-8.812, 2.18, -5.903], [-2.52, -0.004, -4.367], [-6.294, 2.183, -4.37], [-7.551, 0.002, -4.365], [-3.777, 2.18, -4.371], [-5.035, 0.0, -4.369], [-0.001, 4.358, -4.364], [-8.812, 2.183, -4.366], [-1.259, 2.177, -4.369], [-3.777, 0.726, -3.855], [-5.035, 2.905, -3.856], [-1.26, 0.724, -3.854], [-2.516, 2.904, -3.856], [-8.812, 0.729, -3.854], [-0.003, 2.905, -3.851], [-6.292, 0.729, -3.856], [-7.552, 2.909, -3.853], [-3.777, 0.727, -2.313], [-5.036, 2.907, -2.313], [-1.259, 0.727, -2.313], [-2.518, 2.907, -2.313], [-8.812, 0.727, -2.313], [0.0, 2.907, -2.313], [-6.294, 0.727, -2.313], [-7.553, 2.907, -2.313], [-2.518, 1.454, -1.799], [-3.777, 3.634, -1.799], [0.0, 1.454, -1.799], [-1.259, 3.634, -1.799], [-7.553, 1.454, -1.799], [-8.812, 3.634, -1.799], [-5.036, 1.454, -1.799], [-6.294, 3.634, -1.799], [-2.518, 1.454, -0.257], [-3.777, 3.634, -0.257], [0.0, 1.454, -0.257], [-1.259, 3.634, -0.257], [-7.553, 1.454, -0.257], [-8.812, 3.634, -0.257], [-5.036, 1.454, -0.257], [-6.294, 3.634, -0.257], [-1.259, 2.18, 0.257], [-2.518, 4.361, 0.257], [-8.812, 2.18, 0.257], [0.0, 4.361, 0.257], [-6.294, 2.18, 0.257], [-7.553, 4.361, 0.257], [-3.777, 2.18, 0.257], [-5.036, 4.361, 0.257], [-1.259, 2.18, 1.799], [-2.518, 4.361, 1.799], [-8.812, 2.18, 1.799], [0.0, 4.361, 1.799], [-6.294, 2.18, 1.799], [-7.553, 4.361, 1.799], [-3.777, 2.18, 1.799], [-5.036, 4.361, 1.799], [0.0, 2.907, 2.313], [-1.259, 0.727, 2.313], [-7.553, 2.907, 2.313], [-8.812, 0.727, 2.313], [-5.036, 2.907, 2.313], [-6.294, 0.727, 2.313], [-2.518, 2.907, 2.313], [-3.777, 0.727, 2.313], [0.002, 2.906, 3.854], [-1.259, 0.724, 3.856], [-7.554, 2.907, 3.854], [-8.811, 0.73, 3.854], [-5.036, 2.908, 3.854], [-6.294, 0.728, 3.855], [-2.514, 2.904, 3.854], [-3.776, 0.723, 3.855], [-5.033, 1.455, 4.366], [-6.296, 3.634, 4.366], [-8.812, 3.638, 4.365], [-0.001, 1.454, 4.37], [-7.552, 1.454, 4.367], [-1.256, 3.632, 4.372], [-2.517, 1.449, 4.372], [-3.774, 3.628, 4.367], [-6.296, 3.636, 5.907], [-8.809, 3.636, 5.905], [-5.035, 1.453, 5.908], [-10.071, 1.458, 5.913], [-7.552, 1.456, 5.909], [-1.257, 3.631, 5.915], [-3.776, 3.63, 5.909], [-2.516, 1.445, 5.917], [-10.065, 0.003, 6.42], [-6.296, 2.182, 6.423], [-5.035, -0.001, 6.42], [-7.554, 0.003, 6.426], [-8.807, 2.187, 6.424], [-3.772, 2.177, 6.422], [-1.263, 2.179, 6.431], [-2.519, 4.347, 6.432], [0.002, 0.003, 7.956], [-6.3, 2.182, 7.965], [-5.034, -0.001, 7.956], [-3.776, 2.172, 7.964], [-8.801, 2.191, 7.966], [-7.552, 0.015, 7.974], [-1.262, 2.178, 7.977], [-2.518, 4.346, 7.982], [-5.038, 2.902, 8.461], [-10.062, 2.914, 8.47], [-3.776, 0.72, 8.483], [-1.255, 0.716, 8.468], [-6.29, 0.728, 8.486], [-8.815, 0.749, 8.493], [-7.547, 2.928, 8.505], [-2.526, 2.882, 8.532], [-5.007, 2.874, 9.831], [-0.038, 2.949, 9.842], [-3.8, 0.692, 9.862], [-1.236, 0.657, 9.847], [-6.277, 0.781, 9.87], [-8.821, 0.763, 9.874], [-7.536, 2.949, 9.918], [-2.496, 2.84, 9.947], [-9.024, 2.204, 11.171], [-2.462, 1.211, 11.154], [-5.945, 3.784, 11.182], [-3.491, 3.235, 11.942], [-0.098, 0.203, 12.007], [-6.785, 1.629, 12.089], [-4.495, 0.985, 12.694], [-7.876, 3.819, 12.693], [-1.031, 2.437, 12.709], [-2.095, 0.231, 13.443], [-5.454, 3.142, 13.514], [-8.833, 1.638, 13.55], [-3.082, 2.388, 14.224], [-9.81, 3.815, 14.311], [-6.467, 0.894, 14.318], [-0.758, 1.634, 15.091], [-7.467, 3.075, 15.101], [-4.088, 0.205, 15.051], [-8.47, 0.884, 15.896], [-5.1, 2.362, 15.854], [-1.755, 3.814, 15.855], [-9.472, 3.061, 16.677], [-6.108, 0.171, 16.638], [-2.755, 1.639, 16.628], [-0.4, 0.869, 17.42], [-7.114, 2.317, 17.428], [-3.739, 3.79, 17.386], [-1.391, 3.042, 18.232], [-8.118, 0.117, 18.244], [-4.739, 1.584, 18.196], [-2.397, 0.862, 18.997], [-9.121, 2.291, 19.042], [-5.748, 3.751, 18.956], [-0.068, 0.124, 19.762], [-6.743, 1.535, 19.767], [-3.413, 3.05, 19.729]]}}, {"contact_face": "(110)", "contact_strains_percent": [3.8, -6.4], "area_angstrom2": 27.4, "formula": "C100Mo8Ni26O10", "electron_barrier_eV": 3.49, "hole_barrier_eV": 1.8, "interface_energy_J_per_m2": -2.8, "k_mesh": [6, 4, 1], "largest_force_eV_per_angstrom": 0.34, "relaxation_settled": true, "thickest_mixed_layer_angstrom": 0.0, "contact_atoms": 34, "contact_atoms_over_3.6_angstrom_from_the_semiconductors": 28, "structure_from_the_learned_potential": {"lattice_angstrom": [[0.0, 4.361, 0.0], [-6.294, -2.18, 0.0], [2.278, 0.165, 37.288]], "species": ["Ni", "Ni", "Ni", "Ni", "Ni", "Ni", "Mo", "Mo", "Ni", "O", "O", "O", "O", "O", "C", "C", "C", "C", "C", "C", "C", "C", "C", "C", "C", "C", "C", "C", "C", "C", "C", "C", "C", "C", "C", "C", "C", "C", "C", "C", "C", "C", "C", "C", "C", "C", "C", "C", "C", "C", "C", "C", "C", "C", "C", "C", "C", "C", "C", "C", "C", "C", "C", "C", "C", "C", "C", "C", "C", "C", "C", "C", "C", "C", "C", "C", "C", "C", "C", "C", "C", "C", "C", "C", "C", "C", "C", "C", "C", "C", "C", "C", "C", "C", "C", "C", "C", "C", "C", "C", "C", "C", "C", "C", "C", "C", "C", "C", "C", "C", "C", "C", "C", "C", "O", "O", "O", "O", "O", "Ni", "Mo", "Mo", "Ni", "Ni", "Ni", "Ni", "Ni", "Ni", "Ni", "Ni", "Mo", "Mo", "Ni", "Ni", "Ni", "Ni", "Ni", "Ni", "Ni", "Ni", "Mo", "Mo", "Ni", "Ni"], "cartesian_positions_angstrom": [[-5.091, -0.88, -15.989], [-1.882, 0.164, -15.943], [-2.95, 2.542, -15.109], [-5.908, 1.401, -15.088], [-3.807, 0.38, -14.499], [-0.642, 1.507, -14.483], [-1.342, 3.646, -13.349], [-4.873, -1.382, -13.335], [-2.493, 1.482, -12.989], [-6.284, -2.181, -11.981], [-5.026, -0.002, -11.95], [-2.55, -0.04, -11.893], [-1.196, 2.207, -11.899], [-3.809, 2.173, -11.897], [-5.034, -0.021, -10.555], [0.003, -0.008, -10.555], [-2.516, 0.001, -10.504], [-1.254, 2.194, -10.51], [-3.782, 2.177, -10.507], [-6.29, 0.723, -10.016], [-5.039, -1.462, -10.02], [-1.253, 0.726, -10.014], [-3.779, 0.722, -10.012], [-2.516, 2.907, -9.993], [-6.289, 0.727, -8.47], [-5.037, -1.45, -8.477], [-1.253, 0.729, -8.47], [-3.783, 0.728, -8.47], [-2.512, 2.905, -8.463], [-2.515, 1.451, -7.955], [-6.292, -0.729, -7.954], [-5.04, 1.461, -7.956], [-3.774, -0.729, -7.959], [-1.254, 3.638, -7.953], [-2.525, 1.459, -6.414], [-3.776, -0.72, -6.417], [-6.294, -0.717, -6.411], [-5.043, 1.459, -6.415], [-1.258, 3.633, -6.412], [-1.263, 2.18, -5.904], [-0.004, 4.368, -5.905], [-2.516, 0.005, -5.905], [-5.034, 0.006, -5.9], [-3.786, 2.187, -5.903], [-2.519, -0.0, -4.366], [-3.781, 2.18, -4.363], [-6.298, -2.179, -4.37], [-5.037, 0.004, -4.363], [-1.264, 2.184, -4.367], [-5.041, -1.451, -3.856], [-2.523, 2.908, -3.854], [-3.776, 0.727, -3.854], [-0.004, 2.909, -3.854], [-1.262, 0.729, -3.856], [-5.036, -1.454, -2.313], [-2.518, 2.907, -2.313], [-3.777, 0.727, -2.313], [0.0, 2.907, -2.313], [-1.259, 0.727, -2.313], [-3.777, -0.727, -1.799], [-1.259, 3.634, -1.799], [-2.518, 1.454, -1.799], [-5.036, 1.454, -1.799], [0.0, 1.454, -1.799], [-3.777, -0.727, -0.257], [-1.259, 3.634, -0.257], [-2.518, 1.454, -0.257], [-5.036, 1.454, -0.257], [0.0, 1.454, -0.257], [-2.518, 0.0, 0.257], [0.0, 4.361, 0.257], [-1.259, 2.18, 0.257], [-3.777, 2.18, 0.257], [-5.036, 0.0, 0.257], [-2.518, 0.0, 1.799], [0.0, 4.361, 1.799], [-1.259, 2.18, 1.799], [-3.777, 2.18, 1.799], [-5.036, 0.0, 1.799], [-1.259, 0.727, 2.313], [-5.036, -1.454, 2.313], [0.0, 2.907, 2.313], [-2.518, 2.907, 2.313], [-3.777, 0.727, 2.313], [-1.26, 0.719, 3.854], [-5.035, -1.459, 3.853], [0.004, 2.907, 3.857], [-2.519, 2.907, 3.853], [-3.774, 0.723, 3.853], [-6.295, -0.73, 4.366], [-5.029, 1.451, 4.37], [-1.26, 3.628, 4.368], [-3.777, -0.73, 4.365], [-2.516, 1.452, 4.364], [-1.26, 3.628, 5.904], [-5.032, 1.448, 5.907], [-6.297, -0.729, 5.905], [-3.78, -0.734, 5.904], [-2.515, 1.45, 5.907], [-6.292, -2.186, 6.409], [-1.261, 2.178, 6.42], [-5.035, -0.003, 6.421], [-2.523, -0.009, 6.417], [-3.771, 2.175, 6.421], [-6.299, 2.18, 7.943], [-5.038, 0.01, 7.963], [-1.265, 2.18, 7.963], [-2.526, 0.004, 7.967], [-3.775, 2.187, 7.97], [-0.008, 2.908, 8.457], [-5.033, -1.448, 8.457], [-1.264, 0.717, 8.46], [-2.519, 2.911, 8.504], [-3.781, 0.748, 8.512], [-6.268, 0.768, 9.848], [-1.32, 0.699, 9.852], [-5.001, -1.442, 9.85], [-3.785, 0.72, 9.903], [-2.524, 2.903, 9.933], [-0.025, 1.427, 10.946], [-3.938, 2.105, 11.286], [-1.177, 3.624, 11.306], [-1.88, 1.4, 12.442], [-5.008, 0.345, 12.456], [-2.908, -0.676, 13.045], [-5.867, -1.817, 13.067], [-0.639, 2.74, 13.901], [-3.725, 1.604, 13.95], [-1.527, 0.615, 14.735], [-4.707, -0.465, 14.778], [-2.482, 2.919, 15.577], [-5.638, 1.812, 15.567], [-0.29, 1.909, 16.396], [-3.419, 0.823, 16.398], [-1.224, -0.144, 17.235], [-4.374, -1.237, 17.232], [-2.163, 2.125, 18.016], [-5.312, 1.032, 18.012], [-3.118, 0.067, 18.849], [-6.248, -1.018, 18.851], [-4.056, 2.332, 19.668], [-0.9, 3.439, 19.68], [-1.833, 1.356, 20.469], [-5.011, 0.276, 20.51]]}, "structure_relaxed_in_r2scan": {"lattice_angstrom": [[0.0, 4.361, 0.0], [-6.294, -2.18, 0.0], [2.337, 0.079, 37.28]], "species": ["Ni", "Ni", "Ni", "Ni", "Ni", "Ni", "Mo", "Mo", "Ni", "O", "O", "O", "O", "O", "C", "C", "C", "C", "C", "C", "C", "C", "C", "C", "C", "C", "C", "C", "C", "C", "C", "C", "C", "C", "C", "C", "C", "C", "C", "C", "C", "C", "C", "C", "C", "C", "C", "C", "C", "C", "C", "C", "C", "C", "C", "C", "C", "C", "C", "C", "C", "C", "C", "C", "C", "C", "C", "C", "C", "C", "C", "C", "C", "C", "C", "C", "C", "C", "C", "C", "C", "C", "C", "C", "C", "C", "C", "C", "C", "C", "C", "C", "C", "C", "C", "C", "C", "C", "C", "C", "C", "C", "C", "C", "C", "C", "C", "C", "C", "C", "C", "C", "C", "C", "O", "O", "O", "O", "O", "Ni", "Mo", "Mo", "Ni", "Ni", "Ni", "Ni", "Ni", "Ni", "Ni", "Ni", "Mo", "Mo", "Ni", "Ni", "Ni", "Ni", "Ni", "Ni", "Ni", "Ni", "Mo", "Mo", "Ni", "Ni"], "cartesian_positions_angstrom": [[-5.1, -0.871, -15.975], [-1.934, 0.212, -15.954], [-2.959, 2.56, -15.121], [-5.964, 1.428, -15.088], [-3.883, 0.431, -14.474], [-0.665, 1.529, -14.49], [-1.361, 3.625, -13.366], [-4.879, -1.396, -13.364], [-2.506, 1.48, -12.986], [-6.298, -2.154, -11.989], [-5.028, 0.002, -11.955], [-2.533, -0.046, -11.897], [-1.188, 2.204, -11.906], [-3.819, 2.177, -11.899], [-5.04, -0.014, -10.582], [-0.001, 0.003, -10.574], [-2.511, 0.004, -10.517], [-1.258, 2.199, -10.526], [-3.785, 2.18, -10.517], [-6.294, 0.736, -10.03], [-5.042, -1.455, -10.032], [-1.253, 0.732, -10.024], [-3.783, 0.723, -10.025], [-2.516, 2.914, -10.005], [-6.292, 0.728, -8.485], [-5.042, -1.456, -8.488], [-1.256, 0.731, -8.485], [-3.782, 0.719, -8.488], [-2.52, 2.906, -8.475], [-2.522, 1.452, -7.97], [-6.294, -0.728, -7.969], [-5.036, 1.453, -7.971], [-3.782, -0.732, -7.967], [-1.258, 3.637, -7.97], [-2.524, 1.45, -6.428], [-3.776, -0.728, -6.426], [-6.288, -0.728, -6.427], [-5.033, 1.449, -6.429], [-1.256, 3.624, -6.427], [-1.259, 2.169, -5.914], [0.002, 4.358, -5.917], [-2.513, -0.004, -5.913], [-5.032, -0.002, -5.906], [-3.779, 2.181, -5.907], [-2.511, -0.002, -4.371], [-3.777, 2.18, -4.365], [-6.292, -2.182, -4.376], [-5.033, 0.002, -4.365], [-1.258, 2.181, -4.372], [-5.037, -1.453, -3.853], [-2.515, 2.906, -3.854], [-3.77, 0.725, -3.854], [0.001, 2.908, -3.853], [-1.252, 0.728, -3.854], [-5.036, -1.454, -2.313], [-2.518, 2.907, -2.313], [-3.777, 0.727, -2.313], [0.0, 2.907, -2.313], [-1.259, 0.727, -2.313], [-3.777, -0.727, -1.799], [-1.259, 3.634, -1.799], [-2.518, 1.454, -1.799], [-5.036, 1.454, -1.799], [0.0, 1.454, -1.799], [-3.777, -0.727, -0.257], [-1.259, 3.634, -0.257], [-2.518, 1.454, -0.257], [-5.036, 1.454, -0.257], [0.0, 1.454, -0.257], [-2.518, 0.0, 0.257], [0.0, 4.361, 0.257], [-1.259, 2.18, 0.257], [-3.777, 2.18, 0.257], [-5.036, 0.0, 0.257], [-2.518, 0.0, 1.799], [0.0, 4.361, 1.799], [-1.259, 2.18, 1.799], [-3.777, 2.18, 1.799], [-5.036, 0.0, 1.799], [-1.259, 0.727, 2.313], [-5.036, -1.454, 2.313], [0.0, 2.907, 2.313], [-2.518, 2.907, 2.313], [-3.777, 0.727, 2.313], [-1.258, 0.721, 3.856], [-5.039, -1.457, 3.854], [-0.001, 2.908, 3.854], [-2.522, 2.908, 3.854], [-3.78, 0.724, 3.856], [-6.295, -0.725, 4.366], [-5.035, 1.452, 4.375], [-1.261, 3.63, 4.374], [-3.782, -0.73, 4.371], [-2.518, 1.451, 4.364], [-1.264, 3.633, 5.916], [-5.031, 1.458, 5.918], [-6.294, -0.724, 5.908], [-3.779, -0.723, 5.912], [-2.514, 1.452, 5.908], [-6.295, -2.178, 6.42], [-1.263, 2.178, 6.432], [-5.035, 0.005, 6.434], [-2.523, -0.001, 6.431], [-3.765, 2.185, 6.428], [-6.296, 2.172, 7.949], [-5.032, 0.003, 7.974], [-1.265, 2.173, 7.974], [-2.521, -0.004, 7.975], [-3.769, 2.181, 7.972], [-0.009, 2.905, 8.463], [-5.027, -1.457, 8.458], [-1.26, 0.706, 8.472], [-2.518, 2.907, 8.514], [-3.775, 0.742, 8.527], [-6.275, 0.772, 9.843], [-1.33, 0.708, 9.852], [-4.991, -1.452, 9.842], [-3.788, 0.718, 9.896], [-2.51, 2.877, 9.93], [-0.01, 1.428, 10.931], [-3.931, 2.12, 11.307], [-1.155, 3.644, 11.312], [-1.85, 1.383, 12.435], [-4.939, 0.306, 12.424], [-2.853, -0.694, 13.031], [-5.853, -1.826, 13.07], [-0.592, 2.707, 13.903], [-3.712, 1.607, 13.925], [-1.508, 0.589, 14.732], [-4.655, -0.495, 14.761], [-2.452, 2.884, 15.568], [-5.616, 1.79, 15.558], [-0.252, 1.888, 16.391], [-3.4, 0.797, 16.387], [-1.203, -0.176, 17.216], [-4.34, -1.272, 17.223], [-2.141, 2.09, 18.004], [-5.277, 0.994, 18.011], [-3.081, 0.021, 18.841], [-6.229, -1.07, 18.836], [-4.03, 2.295, 19.66], [-0.863, 3.388, 19.669], [-1.825, 1.313, 20.466], [-4.972, 0.227, 20.496]]}}, {"contact_face": "(110)", "contact_strains_percent": [3.8, -6.4], "area_angstrom2": 27.4, "formula": "C100Mo8Ni26O10", "electron_barrier_eV": 3.47, "hole_barrier_eV": 1.83, "interface_energy_J_per_m2": -2.81, "k_mesh": [6, 4, 1], "largest_force_eV_per_angstrom": 0.342, "relaxation_settled": true, "thickest_mixed_layer_angstrom": 0.0, "contact_atoms": 34, "contact_atoms_over_3.6_angstrom_from_the_semiconductors": 28, "structure_from_the_learned_potential": {"lattice_angstrom": [[0.0, 4.361, 0.0], [-6.294, -2.18, 0.0], [2.106, 0.203, 37.302]], "species": ["Ni", "Ni", "Ni", "Ni", "Ni", "Ni", "Mo", "Mo", "Ni", "O", "O", "O", "O", "O", "C", "C", "C", "C", "C", "C", "C", "C", "C", "C", "C", "C", "C", "C", "C", "C", "C", "C", "C", "C", "C", "C", "C", "C", "C", "C", "C", "C", "C", "C", "C", "C", "C", "C", "C", "C", "C", "C", "C", "C", "C", "C", "C", "C", "C", "C", "C", "C", "C", "C", "C", "C", "C", "C", "C", "C", "C", "C", "C", "C", "C", "C", "C", "C", "C", "C", "C", "C", "C", "C", "C", "C", "C", "C", "C", "C", "C", "C", "C", "C", "C", "C", "C", "C", "C", "C", "C", "C", "C", "C", "C", "C", "C", "C", "C", "C", "C", "C", "C", "C", "O", "O", "O", "O", "O", "Ni", "Mo", "Mo", "Ni", "Ni", "Ni", "Ni", "Ni", "Ni", "Ni", "Ni", "Mo", "Mo", "Ni", "Ni", "Ni", "Ni", "Ni", "Ni", "Ni", "Ni", "Mo", "Mo", "Ni", "Ni"], "cartesian_positions_angstrom": [[-2.457, -0.574, -13.949], [-5.658, -1.623, -13.897], [-4.594, 0.366, -13.068], [-1.636, 1.503, -13.044], [-0.621, 3.583, -12.44], [-3.73, 2.528, -12.45], [-6.199, -0.74, -11.312], [-2.674, -0.06, -11.277], [-5.057, 1.422, -10.954], [-1.26, 0.722, -9.928], [-2.537, 2.909, -9.887], [-0.057, 2.872, -9.851], [-3.751, 0.734, -9.842], [-5.021, -1.424, -9.843], [-1.259, 0.734, -8.501], [-2.52, 2.922, -8.499], [-0.012, 2.894, -8.459], [-3.768, 0.729, -8.448], [-5.041, -1.455, -8.454], [-2.512, 1.465, -7.969], [-1.263, 3.644, -7.963], [-0.002, 1.449, -7.949], [-3.78, -0.727, -7.947], [-5.042, 1.448, -7.948], [-1.259, 3.633, -6.419], [-2.509, 1.457, -6.426], [-0.002, 1.448, -6.409], [-3.771, -0.727, -6.416], [-5.031, 1.451, -6.412], [-1.257, 2.177, -5.9], [0.0, -0.004, -5.9], [-2.515, 0.002, -5.906], [-3.768, 2.181, -5.906], [-5.032, -0.002, -5.906], [0.003, -0.01, -4.361], [-1.259, 2.176, -4.36], [-2.509, -0.003, -4.363], [-3.776, 2.172, -4.365], [-5.029, -0.011, -4.366], [-5.034, -1.463, -3.849], [-2.519, 2.902, -3.85], [-3.771, 0.72, -3.849], [0.005, 2.897, -3.85], [-1.251, 0.722, -3.848], [-5.036, -1.454, -2.313], [-2.518, 2.907, -2.313], [-3.777, 0.727, -2.313], [0.0, 2.907, -2.313], [-1.259, 0.727, -2.313], [-3.777, -0.727, -1.799], [-1.259, 3.634, -1.799], [-2.518, 1.454, -1.799], [-5.036, 1.454, -1.799], [0.0, 1.454, -1.799], [-3.777, -0.727, -0.257], [-1.259, 3.634, -0.257], [-2.518, 1.454, -0.257], [-5.036, 1.454, -0.257], [0.0, 1.454, -0.257], [-2.518, 0.0, 0.257], [0.0, 4.361, 0.257], [-1.259, 2.18, 0.257], [-3.777, 2.18, 0.257], [-5.036, 0.0, 0.257], [-2.518, 0.0, 1.799], [0.0, 4.361, 1.799], [-1.259, 2.18, 1.799], [-3.777, 2.18, 1.799], [-5.036, 0.0, 1.799], [-1.259, 0.727, 2.313], [-5.036, -1.454, 2.313], [0.0, 2.907, 2.313], [-2.518, 2.907, 2.313], [-3.777, 0.727, 2.313], [-1.261, 0.725, 3.851], [-5.038, -1.453, 3.848], [-0.002, 2.904, 3.85], [-2.519, 2.907, 3.851], [-3.778, 0.727, 3.849], [-3.78, -0.727, 4.363], [-2.521, 1.453, 4.362], [-1.26, 3.632, 4.364], [-5.038, 1.453, 4.362], [-0.003, 1.45, 4.363], [-2.514, 1.45, 5.902], [-1.259, 3.628, 5.903], [0.002, 1.452, 5.902], [-5.035, 1.451, 5.905], [-3.771, -0.727, 5.906], [-0.002, 4.36, 6.418], [-2.512, -0.003, 6.422], [-1.258, 2.176, 6.421], [-5.035, -0.004, 6.421], [-3.773, 2.178, 6.42], [0.007, -0.001, 7.956], [-5.025, 0.004, 7.96], [-1.249, 2.178, 7.96], [-2.518, -0.005, 7.959], [-3.767, 2.18, 7.962], [-5.025, -1.45, 8.466], [-1.258, 0.722, 8.465], [0.008, 2.908, 8.478], [-3.768, 0.725, 8.478], [-2.512, 2.901, 8.48], [-5.025, -1.448, 10.008], [-1.252, 0.731, 10.001], [0.004, 2.908, 10.017], [-3.768, 0.724, 10.022], [-2.512, 2.902, 10.03], [-6.282, -0.733, 10.514], [-1.259, 3.642, 10.512], [-5.025, 1.467, 10.513], [-3.771, -0.726, 10.558], [-2.509, 1.44, 10.56], [-0.02, 1.426, 11.905], [-1.278, 3.646, 11.904], [-4.977, 1.495, 11.907], [-2.501, 1.455, 11.949], [-3.771, -0.716, 11.987], [-6.271, 0.765, 13.01], [-2.36, 0.072, 13.338], [-5.125, -1.438, 13.37], [-4.421, 0.79, 14.502], [-1.3, 1.842, 14.512], [-3.396, 2.865, 15.102], [-0.443, 4.006, 15.124], [-5.667, -0.552, 15.957], [-2.579, 0.583, 16.007], [-4.782, 1.575, 16.793], [-1.6, 2.654, 16.834], [-3.824, -0.732, 17.633], [-0.671, 0.376, 17.627], [-6.016, 0.279, 18.454], [-2.891, 1.366, 18.454], [-5.086, 2.334, 19.291], [-1.928, 3.417, 19.288], [-4.136, 0.057, 20.069], [-1.0, 1.154, 20.073], [-3.209, 2.114, 20.909], [-0.04, 3.209, 20.907], [-2.26, -0.165, 21.734], [-5.4, -1.238, 21.729], [-4.444, 0.818, 22.569], [-1.329, 1.92, 22.528]]}, "structure_relaxed_in_r2scan": {"lattice_angstrom": [[0.0, 4.361, 0.0], [-6.294, -2.18, 0.0], [2.07, 0.259, 37.299]], "species": ["Ni", "Ni", "Ni", "Ni", "Ni", "Ni", "Mo", "Mo", "Ni", "O", "O", "O", "O", "O", "C", "C", "C", "C", "C", "C", "C", "C", "C", "C", "C", "C", "C", "C", "C", "C", "C", "C", "C", "C", "C", "C", "C", "C", "C", "C", "C", "C", "C", "C", "C", "C", "C", "C", "C", "C", "C", "C", "C", "C", "C", "C", "C", "C", "C", "C", "C", "C", "C", "C", "C", "C", "C", "C", "C", "C", "C", "C", "C", "C", "C", "C", "C", "C", "C", "C", "C", "C", "C", "C", "C", "C", "C", "C", "C", "C", "C", "C", "C", "C", "C", "C", "C", "C", "C", "C", "C", "C", "C", "C", "C", "C", "C", "C", "C", "C", "C", "C", "C", "C", "O", "O", "O", "O", "O", "Ni", "Mo", "Mo", "Ni", "Ni", "Ni", "Ni", "Ni", "Ni", "Ni", "Ni", "Mo", "Mo", "Ni", "Ni", "Ni", "Ni", "Ni", "Ni", "Ni", "Ni", "Mo", "Mo", "Ni", "Ni"], "cartesian_positions_angstrom": [[-2.443, -0.577, -13.94], [-5.607, -1.657, -13.904], [-4.577, 0.355, -13.071], [-1.587, 1.485, -13.041], [-0.587, 3.564, -12.444], [-3.661, 2.49, -12.424], [-6.182, -0.718, -11.322], [-2.659, -0.061, -11.3], [-5.037, 1.43, -10.944], [-1.248, 0.712, -9.935], [-2.53, 2.894, -9.892], [-0.05, 2.882, -9.857], [-3.728, 0.724, -9.853], [-5.017, -1.416, -9.841], [-1.255, 0.724, -8.517], [-2.524, 2.925, -8.522], [0.0, 2.889, -8.473], [-3.762, 0.732, -8.47], [-5.038, -1.453, -8.457], [-2.508, 1.463, -7.982], [-1.261, 3.633, -7.978], [-0.003, 1.446, -7.957], [-3.772, -0.72, -7.955], [-5.029, 1.446, -7.963], [-1.263, 3.642, -6.429], [-2.512, 1.463, -6.431], [-0.008, 1.453, -6.416], [-3.771, -0.72, -6.419], [-5.037, 1.457, -6.42], [-1.262, 2.188, -5.911], [-0.003, 0.001, -5.907], [-2.514, 0.01, -5.91], [-3.773, 2.186, -5.916], [-5.034, 0.001, -5.908], [-0.002, 0.004, -4.369], [-1.26, 2.186, -4.37], [-2.514, 0.01, -4.369], [-3.778, 2.187, -4.375], [-5.037, 0.006, -4.364], [-5.037, -1.451, -3.855], [-2.518, 2.914, -3.859], [-3.774, 0.736, -3.856], [-0.003, 2.913, -3.853], [-1.256, 0.734, -3.853], [-5.036, -1.454, -2.313], [-2.518, 2.907, -2.313], [-3.777, 0.727, -2.313], [0.0, 2.907, -2.313], [-1.259, 0.727, -2.313], [-3.777, -0.727, -1.799], [-1.259, 3.634, -1.799], [-2.518, 1.454, -1.799], [-5.036, 1.454, -1.799], [0.0, 1.454, -1.799], [-3.777, -0.727, -0.257], [-1.259, 3.634, -0.257], [-2.518, 1.454, -0.257], [-5.036, 1.454, -0.257], [0.0, 1.454, -0.257], [-2.518, 0.0, 0.257], [0.0, 4.361, 0.257], [-1.259, 2.18, 0.257], [-3.777, 2.18, 0.257], [-5.036, 0.0, 0.257], [-2.518, 0.0, 1.799], [0.0, 4.361, 1.799], [-1.259, 2.18, 1.799], [-3.777, 2.18, 1.799], [-5.036, 0.0, 1.799], [-1.259, 0.727, 2.313], [-5.036, -1.454, 2.313], [0.0, 2.907, 2.313], [-2.518, 2.907, 2.313], [-3.777, 0.727, 2.313], [-1.259, 0.726, 3.857], [-5.035, -1.458, 3.854], [-0.002, 2.906, 3.855], [-2.516, 2.907, 3.856], [-3.778, 0.723, 3.853], [-3.777, -0.728, 4.366], [-2.52, 1.451, 4.369], [-1.258, 3.633, 4.372], [-5.034, 1.45, 4.367], [0.004, 1.452, 4.367], [-2.515, 1.45, 5.913], [-1.255, 3.632, 5.912], [-0.0, 1.453, 5.907], [-5.032, 1.451, 5.91], [-3.774, -0.728, 5.908], [0.004, 4.361, 6.424], [-2.514, -0.005, 6.428], [-1.256, 2.18, 6.425], [-5.034, -0.003, 6.427], [-3.773, 2.178, 6.431], [0.011, 0.0, 7.967], [-5.026, -0.003, 7.971], [-1.255, 2.181, 7.968], [-2.514, -0.005, 7.971], [-3.769, 2.17, 7.974], [-5.019, -1.455, 8.479], [-1.254, 0.724, 8.472], [0.008, 2.907, 8.48], [-3.769, 0.717, 8.488], [-2.517, 2.9, 8.484], [-5.021, -1.446, 10.018], [-1.252, 0.724, 10.01], [0.011, 2.908, 10.025], [-3.766, 0.723, 10.034], [-2.521, 2.898, 10.035], [-6.28, -0.733, 10.524], [-1.263, 3.628, 10.519], [-5.02, 1.472, 10.533], [-3.769, -0.724, 10.575], [-2.507, 1.437, 10.572], [-0.003, 1.414, 11.907], [-1.294, 3.633, 11.905], [-4.969, 1.477, 11.917], [-2.504, 1.458, 11.945], [-3.779, -0.714, 11.992], [-6.278, 0.748, 13.002], [-2.362, 0.056, 13.356], [-5.133, -1.466, 13.383], [-4.433, 0.79, 14.502], [-1.352, 1.861, 14.483], [-3.428, 2.866, 15.098], [-0.44, 3.996, 15.13], [-5.701, -0.536, 15.963], [-2.574, 0.566, 15.995], [-4.779, 1.581, 16.795], [-1.631, 2.663, 16.827], [-3.835, -0.718, 17.628], [-0.672, 0.379, 17.626], [-6.031, 0.285, 18.446], [-2.89, 1.366, 18.46], [-5.086, 2.348, 19.286], [-1.941, 3.432, 19.283], [-4.151, 0.076, 20.07], [-1.001, 1.172, 20.075], [-3.206, 2.139, 20.912], [-0.052, 3.238, 20.898], [-2.272, -0.135, 21.731], [-5.402, -1.219, 21.728], [-4.459, 0.844, 22.563], [-1.313, 1.943, 22.53]]}}], "run_times": ["structure search with the learned potential PET-MAD, 8 runs (139 to 210 atoms): 767 to 2,031 s each on 16 vCPUs (AMD EPYC, Intel Xeon).", "r²SCAN relaxation in our DFT code, 3 runs (144 to 210 atoms): 248 to 1,554 s each on 16 vCPUs (Intel Xeon).", "r²SCAN single point in our DFT code, 3 runs (144 to 210 atoms): 885 to 2,823 s each on 16 vCPUs (Intel Xeon)."]}